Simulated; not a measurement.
{"formula": "CuZn2AlSe4", "space_group": "I-42m", "property": "point defect", "of": {"defect": "interstitial H"}, "method": {"name": "HSE06 supercell at one k-point, with the atoms held where r²SCAN left them after a search in PBEsol, and corrected for its size", "program": "VASP 6.6.1, with our DFT code for the band gap and the permittivities, and pydefect 0.10.1 for the correction", "known_error": "Hydrogen's levels were 0.09 eV from measured ones on average in eight semiconductors."}, "notes": ["Charges from +1 to −1 were calculated, in a supercell of 48 atoms whose images lie 10.5 Å apart. There, at one mean-value k-point, away from Γ, VASP relaxed ten defect structures with PBEsol, and then, with r²SCAN, the best at each charge that the defect held. A relaxation stops, often at its first step in the second functional, once it is predicted to gain under 4 meV more in the first or 8 meV in the second, and that gain is counted. One that runs out of steps may have up to 50 meV left. The size correction (after Kumagai and Oba) uses a static permittivity of 9.3.", "Only its likeliest places were calculated, so a lower one may have been missed. Only the nearest neighbours are listed, so longer bonds may be left out.", "The remaining notes are on the crystal's structure and ground state.", "r²SCAN puts Cu's and Ag's filled d levels too high, so such a compound's gap is typically 0.6 to 1.1 eV too narrow, and can close."], "caution": "Some of these results are doubtful; see the notes after them.", "values": {"host_band_gap_eV": 2.24, "stable_charges": [1, -1], "transition_levels": [{"charges": "+1/-1", "above_valence_band_eV": 1.3, "below_conduction_band_eV": 0.94}]}, "structure": {"cell": {"a": 5.633, "c": 11.182}, "sites": [["Cu", "2a", 0, 0, 0], ["Zn", "4d", 0, 0.5, 0.25], ["Al", "2b", 0, 0, 0.5], ["Se", "8i", 0.2485, 0.2485, 0.3781]], "relaxed_in": "r²SCAN", "starting_structure": "a calculated one, made by putting other elements into a structure from the Materials Project or the Crystallography Open Database and relaxing it with the learned potential PET-OMat"}, "ground_state": {"method": "r²SCAN", "program": "our DFT code", "energy_above_hull_meV_per_atom": 0, "magnetic_order": "none"}, "notes_on_the_results": {"notes": ["VASP then ran HSE06 on three of the defect's structures and on the perfect cell, with the atoms held. Those are the states that were stable in r²SCAN or might become so, and the hybrid hasn't tested any other charge. The valence-band top is the perfect cell's highest level, moved by r²SCAN's step from its k-point to the true top, and the gap of 2.2 eV is HSE06's by our DFT code.", "As the Fermi level rises through the gap, the defect's charge goes from +1 to −1. (+1/−1) lies 1.30 eV above the valence-band top and 0.94 eV below the conduction-band bottom. It takes more than one electron at once (negative U), and there the charge 0 lies 0.23 eV higher.", "Counting from the valence-band top, the study from r²SCAN's energies, in the same gap, has (+1/−1) at 1.27 eV.", "At a charge of +1, it has 1 Se at 1.56 Å and 1 Cu at 1.78 Å. At a charge of −1, it has 1 Al at 1.67 Å.", "At a charge of +1, HSE06 leaves a force of 0.8 eV/Å, net of any in the perfect cell, on an atom, so that state might gain up to some tenths of an eV by relaxing."]}, "run_times": {"this_property": ["Our DFT code, r²SCAN single point (8 atoms, 75 k-points): 11 s on 4 vCPUs (AMD EPYC).", "Our DFT code, HSE06 single point (8 atoms, 75 k-points): 30 s on 16 vCPUs (AMD EPYC).", "Our DFT code, r²SCAN single point with band energies (8 atoms, 5×5×5 k-mesh, bands at 4 k-points): 12 s on 4 vCPUs (AMD EPYC).", "Our DFT code, r²SCAN DFPT Γ-point phonons, permittivity and Born charges with their ground state (8 atoms, 147 k-points, further k-points of its own for the field's response): 46 s on 16 vCPUs (AMD EPYC).", "pydefect, finite-size charge corrections, 12 runs: 2 to 3 s each on 4 vCPUs (AMD EPYC), summing to 27 s.", "Its runs, timed or not, include those on the perfect crystal, and the semilocal search for the defect's structures."]}}